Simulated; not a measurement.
{"formula": "ZnCr2O4", "space_group": "Fd-3m", "property": "relaxed structure and ground state", "method": {"name": "HSEsol", "program": "dft", "in_general": "The crystal is relaxed with density functional theory in a plane-wave PAW code, using HSEsol, a hybrid of PBEsol with a quarter of exact exchange at short range, with spin. DFT starts from a learned potential's guess (PET-MAD or PET-OMat) where that lies near the starting structure, and from the starting structure too where the guess goes far. A few collinear magnetic orders are tried wherever a moment survives, and the relaxation keeps the starting symmetry unless such an order lowers it. All this is at 0 K, for perfectly ordered crystals, without zero-point energy, spin–orbit coupling, a Hubbard U or long-range dispersion forces. Here r²SCAN relaxes each crystal first and searches its magnetic orders. HSEsol then relaxes it again on a coarser k-mesh, and its energy is corrected to the usual mesh by the change that r²SCAN shows between the two. In HSE06, where we tested it, that leaves an error of about 2 meV per atom in an insulator, and up to 20 in a metal. Where both functionals give a crystal no moments and a gap of over 0.15 eV, and r²SCAN shows that the coarser mesh displaces its structure, that is corrected in the same way.", "caveats": ["HSEsol keeps HSE06's screening length, which HSE06's authors chose partly by its agreement with 13 solids' measured band gaps, and this crystal may have been among them."]}, "values": {"volume_Å3_per_atom": 10.01, "density_g_per_cm3": 5.53, "formation_energy_eV_per_atom": -2.281, "band_gap_eV": 4.47, "least_direct_gap_eV": 4.47, "magnetic_order": "antiferromagnetic", "net_spin_moment_μB_per_formula_unit": 0.0, "largest_atomic_spin_moment_μB": 2.42}, "structure": {"origin_choice": 2, "cell": {"a": 8.245}, "sites": [["Zn", "8a", 0.125, 0.125, 0.125], ["Cr", "16d", 0.5, 0.5, 0.5], ["O", "32e", 0.2616, 0.2616, 0.2616]], "relaxed_in": "HSEsol", "starting_structure": "a measured one from the Crystallography Open Database", "before_relaxation": {"space_group": "Fd-3m", "origin_choice": 2, "cell": {"a": 8.329}, "sites": [["Zn", "8a", 0.125, 0.125, 0.125], ["Cr", "16d", 0.5, 0.5, 0.5], ["O", "32e", 0.2666, 0.2666, 0.2666]]}}, "measured": ["Measured at 298 K: a = 8.329 Å (Levy, American Mineralogist, 2005; COD 9003703). The relaxed volume is 3.0% smaller. In the measured cell, the relaxed fractional coordinates put every atom within 0.08 Å of its measured place."], "notes_on_the_results": {"notes": ["Relaxed ZnCr₂O₄: space group Fd-3m, 14 atoms in the primitive cell, 10.01 Å³ per atom, 5.53 g/cm³", "Neighbours: Zn has 4 O at 1.95 Å [ZnO₄ tetrahedron]. Cr has 6 O at 1.97 Å [CrO₆ octahedron, angles 84 to 96°]. O has 1 Zn at 1.95 Å and 3 Cr at 1.97 Å. The shortest Cr–Cr distance is 2.92 Å, Zn–Cr 3.42 Å and Zn–Zn 3.57 Å.", "Formation energy: −2.281 eV per atom, from hcp Zn (space group P6_3/mmc), antiferromagnetic bcc Cr (space group Im-3m) and O₂ molecules.", "Magnetism: antiferromagnetic, with no net moment. Spins are opposed in 2/3 of the Cr–Cr pairs at 2.92 Å. The spins form (210) layers 0.9 Å apart, two up and two down. The moments within atomic spheres, whose radii are about 0.4 of each atom's shortest bond and so grow with it, are Cr ±2.42 μB. r²SCAN searched the magnetic orders from six collinear starts, and its best with opposed spins was then relaxed in HSEsol, as were parallel spins. In HSEsol it lies 34 meV per Cr below them. In r²SCAN itself, the best order with opposed spins lies 38 meV per Cr below parallel spins.", "This order strains the crystal by up to 0.3% and shifts atoms by up to 0.01 Å, which is averaged out in the structure above.", "r²SCAN had relaxed the crystal to 10.27 Å³ per atom.", "Band gap (HSEsol): 4.47 eV, direct. That is in the zone of the magnetic cell, which is twice as large as the crystal's primitive cell and folds its bands. On this structure r²SCAN's gap is 2.67 eV, and direct."]}, "run_times": {"this_calculation": ["r²SCAN single point, 11 runs: from 2 s (14 atoms, 4×4×4 k-mesh, light settings) to 37 s (28 atoms, 32 k-points, spin-polarised) on 4 vCPUs (Intel Xeon), summing to 2.6 min.", "r²SCAN single point, 2 runs (28 atoms, 150 k-points, spin-polarised): 24 to 36 s each on 16 vCPUs.", "r²SCAN relaxation (14 atoms, 4×4×4 k-mesh, spin-polarised, 5 steps): 27 s on 4 vCPUs (Intel Xeon).", "r²SCAN relaxation, 2 runs (28 atoms, 36 k-points, spin-polarised, 5 steps): 2.2 to 2.4 min each on 16 vCPUs (Intel Xeon).", "HSEsol single point, 5 runs (spin-polarised): from 53 s (14 atoms, 4×4×4 k-mesh) to 9.9 min (28 atoms, 32 k-points) on 16 vCPUs, summing to 24 min.", "PBEsol+U single point, 2 runs (spin-polarised): 8 s (14 atoms, 16 k-points) and 29 s (28 atoms, 8 k-points) on 4 vCPUs (Intel Xeon).", "HSEsol relaxation, 2 runs (spin-polarised): 2.2 min (14 atoms, 4×4×4 k-mesh, 5 steps) and 7.5 min (28 atoms, 32 k-points, 4 steps) on 16 vCPUs (AMD EPYC).", "r²SCAN single point with band energies, 3 runs (28 atoms, 150 k-points, spin-polarised): from 98 s (bands at 34 k-points) to 1.8 min (bands at 65 k-points) on 16 vCPUs (Intel Xeon), summing to 5.2 min.", "Together these used 12 vCPU-hours."]}}